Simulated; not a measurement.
{"formula": "Pb3Bi(PO4)3", "space_group": "Cc", "property": "the gap in a hybrid whose exact exchange follows the crystal's screening at every distance", "method": {"name": "a range-separated dielectric-dependent hybrid, starting from the crystal as relaxed in r²SCAN", "program": "dft", "run_in": "DD-RSH-CAM with spin–orbit coupling", "in_general": "DD-RSH-CAM (Chen et al., 2018, Phys. Rev. Materials 2, 073803) has full exact exchange at short range, and at long range a share 1/ε∞, by r²SCAN. Elements beyond Ni bring spin–orbit coupling, except beside some lanthanides. Zero-point motion is omitted. On 37 semiconductors without O or Cu, at measured cells, its mean error was 0.16 eV, and plain HSE06's 0.22. Many oxides' gaps are 0.5 to 1 eV too wide. The DFT code gives the permittivity, the screening and the levels. Our own scripts fit the range, and find the band edges, taking levels between the k-mesh's points from a like hybrid of shorter range.", "caveats": ["The real crystal is cubic, with Pb and Bi mixed on one site. This is an ordered model of it."]}, "notes": ["The DFT code calculated the crystal as relaxed in r²SCAN, with no atom moved, and made its orbitals self-consistent in the dielectric-dependent hybrid DD-RSH-CAM. Here its share of exact exchange falls from 100% at short range to 26.8% at long range, and the rest is PBE's. The share is half way down when two electrons are 0.37 Å apart."], "structure": {"cell": {"a": 10.427, "b": 14.722, "c": 9.016, "beta": 125.27}, "sites": [["Pb", "4a", 0, 0.0046, 0], ["Pb", "4a", 0.0809, 0.4289, 0.8598], ["Pb", "4a", 0.108, 0.2524, 0.2051], ["Bi", "4a", 0.3319, 0.168, 0.8545], ["P", "4a", 0.2502, 0.3702, 0.6072], ["P", "4a", 0.3135, 0.0618, 0.4823], ["P", "4a", 0.4455, 0.31, 0.2252], ["O", "4a", 0.0451, 0.1255, 0.6933], ["O", "4a", 0.079, 0.3448, 0.4468], ["O", "4a", 0.1569, 0.0768, 0.2985], ["O", "4a", 0.2546, 0.4041, 0.7708], ["O", "4a", 0.2697, 0.3339, 0.0995], ["O", "4a", 0.2885, 0.073, 0.6358], ["O", "4a", 0.305, 0.4453, 0.5376], ["O", "4a", 0.3518, 0.2837, 0.6595], ["O", "4a", 0.3727, 0.0374, -0.0003], ["O", "4a", 0.44, 0.127, 0.5103], ["O", "4a", 0.4686, 0.2116, 0.1837], ["O", "4a", 0.501, 0.3197, 0.4239]], "relaxed_in": "r²SCAN", "starting_structure": "a calculated one from the Materials Project"}, "values": {"band_gap_by_DD-RSH-CAM_in_eV": 5.55, "excess_of_the_least_direct_gap_over_the_band_gap_by_DD-RSH-CAM_in_eV": 0.06, "electronic_permittivity_by_r²SCAN": 3.73, "inverse_range_of_the_screening_in_Å⁻¹": 1.3}, "notes_on_the_results": {"notes": ["The share at long range is the inverse of the electronic permittivity, which by perturbation theory in r²SCAN is 3.73, the mean of the principal values 3.71, 3.72 and 3.75.", "The inverse range, μ = 1.30 Å⁻¹, is fitted to the screening, as calculated at 1288 wavevectors in the random-phase approximation on r²SCAN's bands.", "Band gap in DD-RSH-CAM, with spin–orbit coupling: 5.55 eV, indirect, from the zone-boundary point k = (1, 0, −0.5) to a point near k = (0.04, 0.96, −0.25). At their nearest, the two edges' k-points lie 0.23 Å⁻¹ apart. The least direct gap is 5.60 eV, at a point near k = (0.92, 0, −0.53). Without the coupling the band gap is 6.36 eV. Here k is in the reciprocal axes of the conventional cell."]}, "run_times": {"this_calculation": ["r²SCAN DFPT permittivity and Born charges with their ground state (38 atoms, 3×3×3 k-mesh, further k-points of its own for the field's response): 90 s on 16 vCPUs (AMD EPYC).", "RPA@r²SCAN dielectric matrix at one q-point with its ground state (38 atoms, 1 k-point, 2,357 empty bands, 100 eV screening cutoff): 2.1 min on 16 vCPUs (AMD EPYC).", "DD-RSH-CAM single point, 2 runs (38 atoms): 2.1 min (2×2×2 k-mesh) and 4.0 min (8 k-points) on 16 vCPUs.", "DD-RSH-CAM's screened stand-in single point with band energies, 2 runs (38 atoms): 2.7 min (2×2×2 k-mesh, bands at 2 k-points) and 3.1 min (8 k-points, bands at 5 k-points) on 16 vCPUs.", "r²SCAN+SOC single point with band energies (38 atoms, 16 k-points, with a search for the band edges over many further k-points): 2.6 min on 16 vCPUs (AMD EPYC).", "DD-RSH-CAM+SOC single point (38 atoms, 8 k-points): 10 min on 32 vCPUs (AMD EPYC).", "DD-RSH-CAM's screened stand-in+SOC single point with band energies (38 atoms, 8 k-points, bands at 5 k-points): 69 min on 32 vCPUs (AMD EPYC).", "Together these used 47 vCPU-hours."]}}